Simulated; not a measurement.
{"formula": "AuSb5", "space_group": "C2/m", "property": "Mössbauer parameters", "of": {"nucleus": "121Sb"}, "method": {"name": "r²SCAN+rVV10", "program": "dft", "known_error": "In our tests its isomer shifts missed 16 measured ones by 0.5 mm/s on average, and its quadrupole couplings missed 83 measured ones of various elements, three of them Sb's, by 10% in the median."}, "notes": ["The parameters are for atoms at rest. Velocities are for the γ ray of 37.13 keV. The coupling is eQVzz, for the ground level's tabulated quadrupole moment Q of −543 mb (Stone, IAEA, INDC(NDS)-0833, 2021). A site's number counts its element's sites in the structure's order.", "The isomer shift is against InSb, from the density at the nucleus by a straight line that is fitted to the measured shifts of 16 sites. In our tests that line put InSb itself at +0.47 mm/s, and not at zero. How well it ranks similar crystals hasn't been tested.", "Spin–orbit coupling is left out, which can move the gradients at and beside Au and Sb. In our tests it moved some heavy elements' by next to nothing, and Bi's in Bi₂Se₃ by over half."], "caution": "Some of these results are doubtful; see the notes after them.", "values": {"sites": {"Sb1": {"isomer_shift_mm_per_s": -1.98, "quadrupole_coupling_mm_per_s": 0.86}, "Sb2": {"isomer_shift_mm_per_s": -1.98, "quadrupole_coupling_mm_per_s": 3.67, "Vzz_1e21_V_per_m2": -8.37, "asymmetry": 0.03, "Vzz_axis": "towards a neighbouring Au"}, "Sb3": {"isomer_shift_mm_per_s": -2.67, "quadrupole_coupling_mm_per_s": -1.43, "Vzz_1e21_V_per_m2": 3.26, "asymmetry": 0.26, "Vzz_axis": "towards a neighbouring Sb"}}, "mean_isomer_shift_mm_per_s": -2.25}, "structure": {"cell": {"a": 12.714, "b": 4.236, "c": 7.309, "beta": 125.41}, "sites": [["Au", "2a", 0, 0, 0], ["Sb", "2d", 0, 0.5, 0.5], ["Sb", "4i", 0.1533, 0, 0.4579], ["Sb", "4i", 0.3342, 0, 0.9963]], "relaxed_in": "r²SCAN+rVV10", "starting_structure": "a calculated one from the Alexandria database"}, "ground_state": {"method": "r²SCAN+rVV10", "program": "dft", "energy_above_hull_meV_per_atom": 51, "magnetic_order": "none"}, "notes_on_the_results": {"notes": ["At Sb1, a coarser mesh of k-points changes the quadrupole coupling by 0.46 mm/s.", "So its gradient, in 10²¹ V/m², isn't given as a value: Vzz = −1.96 towards a neighbouring Sb and η = 0.26.", "At Sb2, a coarser mesh of k-points changes the quadrupole coupling by 0.50 mm/s.", "At Sb3, a coarser mesh of k-points changes the quadrupole coupling by 0.31 mm/s.", "By Löwdin's projections, Sb1's valence shell holds 1.73 s and 3.18 p electrons, of which the p orbital along the axis of Vzz holds 1.06 electrons, and the two across it 1.06 each on average; Sb2's valence shell holds 1.76 s and 3.27 p electrons, of which the p orbital along the axis of Vzz holds 1.19 electrons, and the two across it 1.04 each on average; Sb3's valence shell holds 1.82 s and 3.24 p electrons, of which the p orbital along the axis of Vzz holds 1.02 electrons, and the two across it 1.11 each on average. These counts move charge from anions to cations, so they compare only between sites with like neighbours, and to about 0.03 electron. In our tests an imbalance of under 0.2 electron followed the gradient poorly. In a few test crystals an s electron was worth about −19 mm/s of shift, and a p electron +1."]}, "run_times": {"this_property": ["r²SCAN+rVV10 single point with electric field gradients, 2 runs (6 atoms): 12 s (1,152 k-points) and 21 s (2,673 k-points) on 16 vCPUs (AMD EPYC).", "r²SCAN+rVV10 single point (6 atoms, 576 k-points): 12 s on 16 vCPUs (AMD EPYC).", "Together these used 12 vCPU-minutes."]}}